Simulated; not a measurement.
{"material": "amorphous Ge₃₁Sb₂₃As₈Te₃₈", "family": "selector and phase-change alloys", "design": {"base": "Te", "second": "Ge", "second_percent": 31, "third": "Sb", "third_percent": 23, "fourth": "As", "fourth_percent": 8}, "nominal_atomic_percent": {"As": 8.0, "Ge": 31.0, "Sb": 23.0, "Te": 38.0}, "method": "One cell of this glass, which learned potentials quenched from the melt and DFT then relaxed. One cell's values scatter about the glass's. The melts were cooled under a load, which was chosen to bring six trial glasses near their measured densities. So fast a quench leaves more disorder than a real glass has, and the composition may really crystallise or unmix. VASP then calculated the cells in r²SCAN+rVV10 at one k-point, without spin. A cell counts as relaxed if no force is over 0.15 eV/Å. A learned potential proposes how the ions follow a strain or a field, and directions in which it slides are pinned. That can leave one cell's modulus a fifth too high. The moduli are Voigt's averages, an upper bound. Neighbours are counted within 0.4 Å of the sum of their covalent radii but not across four-membered rings, and their means are over the atoms. The mean bond length averages each kind of bond's median. The formation energy is from the elements' crystals and molecules, whose runs had their own cutoff and k-meshes, with no correction. The electrons' responses are plain r²SCAN's. The spectrum is of independent electrons on a finer mesh, with the empty bands raised by HSE06's shift. Tauc's line is fitted where α is 100,000 to 400,000 per cm. The index is at 1550 nm, from that spectrum alone. The index leaves out the defects' absorption, below the Tauc gap or under 0.25 eV in r²SCAN. A nearly gapless cell's index can be a fifth from the others'.", "check_against_measurements": {"summary": "Against measurements on chalcogenide films and glasses, this method's mean error, and its root-mean-square error in a change, were: density 3% low and 4% (32 cases, and 1 with no value); Young's modulus 14% low and 20% (32 cases); index 7% high and 11% (18 cases); dielectric constant κ 4% high and 24% (8 cases, and 2 with no value); Tauc gap 22% low and 29% (27 cases). Over amorphous materials of all sorts, they were 1% high and 2% for 50 bond lengths, and 1% high and 13% for 53 coordination numbers. Between like materials the Tauc gap did no better than predicting no change. There were too few cases to judge dielectric constant κ. No formation energy or thermal conductivity was compared.", "properties": {"density": {"bar": "met", "least_change_taken_as_resolved": "10%"}, "Young's modulus": {"bar": "missed, with an error in a change of 20%, against a bar of 13% and 44% for predicting no change", "least_change_taken_as_resolved": "22%"}, "refractive index": {"bar": "missed, with an error in a change of 11%, against a bar of 3.5% and 22% for predicting no change", "least_change_taken_as_resolved": "13%"}, "mean bond length": {"bar": "missed, with an error in a change of 2.7% among films, against a bar of 2% and 22% for predicting no change", "least_change_taken_as_resolved": "4%"}, "mean coordination number": {"bar": "missed, with an error in a change of 13% (15% among films), against a bar of 10% and 69% for predicting no change", "least_change_taken_as_resolved": "17%"}}, "failed": {"Tauc gap, between like materials": "an error in a change of 29%, against a bar of 9% and 24% for predicting no change"}}, "atoms_in_the_cell": {"As": 8, "Ge": 32, "Sb": 24, "Te": 39}, "density_g_per_cm3": 5.469, "youngs_modulus_gpa": 20.652, "mean_coordination": 2.932, "mean_bond_length_angstrom": 2.701, "formation_energy_ev_per_atom": 0.079, "static_dielectric_constant": 33.999, "refractive_index": 4.73, "tauc_gap_ev": 0.457, "bulk_modulus_gpa": 19.602, "shear_modulus_gpa": 7.797, "electronic_dielectric_constant": 20.821, "hse06_gap_between_levels_at_gamma_ev": 0.669, "failures": [], "structure_from_the_learned_potential": {"cubic_cell_side_angstrom": 14.742, "positions_angstrom": {"As": [[11.518, 5.08, 7.509], [13.722, 7.792, 6.166], [9.851, 10.454, 6.268], [4.496, 10.552, 7.851], [10.604, 2.995, 4.834], [13.162, 1.783, 2.879], [7.72, 4.627, 7.351], [7.706, 8.698, 3.474]], "Ge": [[2.595, 4.527, 7.492], [6.973, 13.361, 11.688], [6.779, 10.404, 8.631], [9.901, 4.646, 11.329], [13.079, 14.331, 3.89], [11.926, 9.247, 9.413], [4.465, 7.623, 8.811], [14.371, 10.446, 1.09], [0.602, 7.787, 8.023], [8.027, 2.092, 14.603], [11.819, 7.486, 7.705], [10.725, 1.876, 2.664], [1.29, 9.643, 9.581], [1.948, 13.768, 14.049], [2.982, 5.452, 11.451], [3.567, 11.336, 3.979], [8.957, 10.955, 3.884], [9.709, 8.065, 6.592], [12.234, 5.036, 4.894], [0.283, 6.804, 2.761], [9.678, 4.101, 8.806], [3.825, 7.982, 2.817], [12.228, 7.075, 1.082], [13.624, 4.0, 8.095], [2.441, 5.767, 14.31], [10.412, 9.364, 13.447], [10.019, 9.344, 10.994], [4.64, 2.902, 13.486], [5.078, 0.263, 1.644], [8.893, 0.522, 11.083], [5.175, 10.357, 5.529], [1.149, 0.05, 1.382]], "Sb": [[3.554, 1.369, 10.305], [4.614, 9.089, 0.509], [1.396, 2.845, 11.58], [4.245, 13.22, 7.863], [13.21, 1.657, 9.325], [8.424, 12.328, 7.742], [9.66, 6.951, 4.132], [8.115, 3.907, 4.785], [10.309, 1.529, 8.801], [11.987, 11.364, 7.686], [5.656, 7.773, 4.915], [9.116, 11.831, 10.628], [2.875, 13.22, 10.386], [5.845, 2.632, 7.364], [7.372, 7.833, 8.025], [7.324, 8.099, 0.877], [13.948, 11.892, 11.996], [11.065, 0.243, 12.667], [2.384, 13.472, 5.131], [13.668, 10.439, 5.59], [9.151, 14.42, 2.866], [10.251, 0.507, 6.087], [10.356, 6.75, 13.972], [1.359, 11.317, 6.898]], "Te": [[13.109, 14.619, 6.446], [5.007, 5.727, 13.342], [10.185, 3.391, 0.589], [13.906, 9.108, 11.171], [0.394, 12.886, 3.052], [2.801, 1.434, 2.792], [0.281, 5.637, 9.574], [0.296, 0.101, 12.303], [5.898, 2.889, 1.211], [12.099, 2.759, 11.792], [4.418, 14.471, 13.713], [13.215, 4.833, 1.989], [11.6, 8.747, 3.014], [7.514, 2.57, 12.063], [2.98, 8.179, 11.087], [1.74, 9.502, 3.455], [4.405, 3.991, 5.427], [4.943, 11.632, 1.764], [0.433, 13.068, 8.938], [8.402, 10.508, 14.68], [14.597, 7.857, 0.181], [13.617, 0.917, 0.469], [1.572, 11.138, 13.952], [6.863, 12.339, 5.011], [11.748, 13.273, 10.49], [8.24, 14.241, 0.151], [2.745, 5.608, 2.348], [1.946, 1.8, 8.064], [7.169, 1.207, 5.25], [14.59, 3.887, 5.681], [6.244, 10.679, 11.168], [12.133, 6.244, 11.902], [8.362, 7.324, 10.681], [4.645, 4.911, 9.42], [2.786, 7.404, 6.665], [11.315, 12.631, 3.005], [12.139, 11.283, 14.182], [2.018, 3.062, 14.354], [6.549, 14.34, 9.153]]}}, "structure_relaxed_by_dft": {"cubic_cell_side_angstrom": 14.867, "positions_angstrom": {"As": [[11.489, 5.105, 7.581], [13.806, 7.778, 6.276], [10.02, 10.645, 6.489], [4.641, 10.648, 8.065], [10.417, 2.767, 4.862], [13.273, 1.702, 2.96], [7.609, 4.69, 6.929], [7.875, 8.829, 3.635]], "Ge": [[2.687, 4.548, 7.425], [7.208, 14.111, 11.599], [6.92, 10.339, 8.807], [9.917, 5.158, 11.214], [13.201, 14.345, 3.953], [11.887, 9.252, 9.558], [4.497, 7.756, 8.824], [14.663, 10.605, 1.14], [0.543, 7.702, 8.126], [8.094, 2.276, 14.658], [11.845, 7.509, 7.785], [10.827, 1.73, 2.666], [1.106, 9.582, 9.674], [2.007, 13.785, 14.223], [2.977, 5.421, 11.309], [3.651, 11.379, 4.084], [9.056, 11.167, 4.07], [9.794, 8.223, 6.627], [12.096, 4.765, 5.013], [0.515, 6.852, 2.689], [9.412, 4.358, 8.739], [4.011, 8.168, 2.832], [12.497, 7.074, 1.166], [13.532, 3.929, 8.244], [2.439, 5.75, 14.204], [10.659, 9.536, 13.737], [10.099, 9.394, 11.314], [4.768, 2.909, 13.438], [5.243, 0.362, 1.575], [9.078, 0.974, 11.203], [5.203, 10.394, 5.708], [1.233, 14.838, 1.447]], "Sb": [[3.627, 1.38, 10.387], [4.76, 9.418, 0.535], [1.406, 2.676, 11.721], [4.369, 13.291, 7.962], [12.897, 1.607, 9.477], [8.612, 12.323, 8.225], [9.8, 7.046, 4.195], [8.024, 3.83, 4.398], [10.057, 1.735, 8.813], [12.204, 11.404, 7.879], [5.947, 7.865, 5.225], [8.911, 11.86, 11.24], [2.826, 13.41, 10.432], [5.74, 2.674, 6.989], [7.531, 7.779, 7.987], [7.41, 8.323, 1.003], [14.007, 11.996, 11.989], [11.098, 0.387, 12.896], [2.506, 13.486, 5.331], [13.872, 10.439, 5.768], [9.453, 14.281, 2.975], [9.813, 0.23, 5.818], [10.495, 6.892, 14.283], [1.43, 11.315, 7.121]], "Te": [[12.631, 14.49, 6.45], [5.0, 5.727, 13.214], [10.38, 3.299, 0.582], [13.869, 9.053, 11.328], [0.492, 12.991, 3.233], [2.869, 1.385, 2.857], [0.25, 5.526, 9.604], [0.315, 14.825, 12.465], [5.938, 3.058, 1.083], [12.493, 2.716, 12.021], [4.451, 14.491, 13.833], [13.626, 4.858, 1.954], [11.816, 8.705, 3.158], [7.817, 3.149, 12.152], [2.934, 8.234, 11.063], [1.786, 9.638, 3.415], [4.239, 4.084, 5.149], [5.138, 11.857, 1.958], [0.404, 13.292, 8.902], [8.619, 10.694, 0.076], [14.788, 8.01, 0.195], [13.805, 0.87, 0.55], [1.665, 11.178, 14.073], [6.967, 12.331, 5.38], [11.742, 13.44, 10.755], [7.965, 14.596, 14.678], [2.955, 5.804, 2.053], [2.213, 1.836, 8.007], [6.918, 1.198, 4.653], [14.426, 3.653, 5.806], [6.271, 10.646, 11.311], [12.326, 6.316, 12.279], [8.332, 7.45, 11.501], [4.763, 4.925, 9.296], [2.762, 7.573, 6.733], [11.693, 12.638, 2.786], [12.382, 11.499, 14.285], [2.186, 2.991, 14.436], [6.68, 14.63, 8.895]]}}, "run_times": ["melt and quench on a learned NEP in LAMMPS, and an anneal on PET-MAD-S 1.6, 6 runs (97 to 103 atoms): 1,076 to 1,199 s each on 4 vCPUs (AMD EPYC).", "r²SCAN+rVV10 relaxation in VASP, 6 runs (97 to 103 atoms): 390 to 1,689 s each on 16 vCPUs (AMD EPYC, Intel Xeon).", "r²SCAN response to a field in VASP, 3 runs (97 to 103 atoms): 2,262 to 5,616 s each on 16 vCPUs (AMD EPYC, Intel Xeon).", "r²SCAN+rVV10 force constants in VASP, 3 runs (97 to 103 atoms): 527 to 997 s each on 16 vCPUs (AMD EPYC).", "r²SCAN+rVV10 elastic constants in VASP, 6 runs (97 to 103 atoms): 700 to 2,119 s each on 16 vCPUs (AMD EPYC, Intel Xeon).", "HSE06 levels in VASP, 4 runs (97 to 103 atoms): 156 to 241 s each on 16 vCPUs (AMD EPYC, Intel Xeon).", "r²SCAN optical spectrum in VASP, 4 runs (97 to 103 atoms): 590 to 927 s each on 16 vCPUs (AMD EPYC).", "r²SCAN response to a field in VASP, with no result: 89 s on 16 vCPUs (AMD EPYC)."]}